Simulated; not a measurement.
{"formula": "Mg5AgIn2", "space_group": "Imm2", "property": "electric field gradients and quadrupole couplings", "method": {"name": "r²SCAN", "program": "dft", "known_error": "In our tests on 74 crystals, 83 quadrupole couplings of various elements lay typically 10% from the measured ones, and within 25% four times in five, though small ones can be far off."}, "notes": ["The gradients are for atoms at rest. Vzz is the tensor's principal value of largest size. A coupling is the size of eQVzz/h, for the isotope's tabulated quadrupole moment Q (Stone, IAEA, INDC(NDS)-0833, 2021). A site's number counts its element's sites in the structure's order.", "Spin–orbit coupling is left out, which can move the gradients at and beside In. In our tests it moved some heavy elements' by next to nothing, and Bi's in Bi₂Se₃ by over half."], "caution": "Some of these results are doubtful; see the notes after them.", "values": {"sites": {"Mg1": {"Vzz_1e21_V_per_m2": -0.5, "asymmetry": 0.18, "isotope": "25Mg", "quadrupole_coupling_size_MHz": 2.41, "highest_NQR_line_MHz": 0.717}, "Mg2": {"Vzz_1e21_V_per_m2": -0.4, "asymmetry": 0.16, "isotope": "25Mg", "quadrupole_coupling_size_MHz": 1.92, "highest_NQR_line_MHz": 0.573}, "Ag": {"Vzz_1e21_V_per_m2": 2.26, "asymmetry": 0.93}, "In1": {"Vzz_1e21_V_per_m2": -1.83, "asymmetry": 0.72, "Vzz_axis": "along c (towards a neighbouring In)", "isotope": "115In", "quadrupole_coupling_size_MHz": 34.1, "highest_NQR_line_MHz": 5.44}, "In2": {"Vzz_1e21_V_per_m2": -4.47, "asymmetry": 0.78, "Vzz_axis": "along a (towards a neighbouring Mg)", "isotope": "115In", "quadrupole_coupling_size_MHz": 83.4, "highest_NQR_line_MHz": 13.2}}}, "structure": {"cell": {"a": 6.359, "b": 7.797, "c": 6.898}, "sites": [["Mg", "2a", 0, 0, 0], ["Mg", "8e", 0.2481, 0.2147, 0.3016], ["Ag", "2a", 0, 0, 0.5838], ["In", "2b", 0, 0.5, 0.0857], ["In", "2b", 0, 0.5, 0.5191]], "relaxed_in": "r²SCAN", "starting_structure": "a calculated one from the Alexandria database"}, "ground_state": {"method": "r²SCAN", "program": "dft", "energy_above_hull_meV_per_atom": 50, "magnetic_order": "none"}, "notes_on_the_results": {"notes": ["At In1, a coarser mesh of k-points changes the gradient by 7%.", "At In2, a coarser mesh of k-points changes the gradient by 6%.", "By Löwdin's projections, In1's p orbital along the axis of Vzz holds 0.96 electrons, and the two across it 1.17 each on average; In2's p orbital along the axis of Vzz holds 1.27 electrons, and the two across it 1.07 each on average. These counts move charge from anions to cations, so they compare only between sites with like neighbours, and to about 0.03 electron. In our tests such counts followed large changes of a gradient, but not always those of about 10%.", "At Mg1, Mg2 and Ag, a coarser mesh of k-points may change the gradient by up to a quarter, or by 0.04 × 10²¹ V/m² where it is small.", "Where the asymmetry is near 1, Vzz's sign and axis say little."]}, "run_times": {"this_property": ["r²SCAN single point with electric field gradients, 2 runs (8 atoms): 16 s (1,152 k-points) and 35 s (2,304 k-points) on 16 vCPUs (AMD EPYC).", "r²SCAN single point (8 atoms, 8×8×8 k-mesh): 32 s on 4 vCPUs (AMD EPYC).", "Together these used 16 vCPU-minutes."]}}